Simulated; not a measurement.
{"formula": "Nb6VPt", "space_group": "Pm-3", "property": "Bader charges", "method": {"name": "r²SCAN, with Bader's analysis of the density", "program": "our DFT code", "known_error": "In our tests on over 100 crystals, our DFT code's and VASP's mean charges of an element differed by 0.01 e in the median, and by about 0.3 e at most, in perchlorates, where our DFT code's match a calculation with all the electrons."}, "notes": ["A Bader charge is not an oxidation state: in a salt it's usually smaller, and in an alloy it also counts how the atoms share the space.", "Our own script averages the atoms' charges, and gives any maximum of the density on a bond between two like atoms of a non-metal or metalloid to those atoms.", "Electrons between the atoms, as in an electride, count as an atom's unless the density has a maximum there.", "The values leave out spin–orbit coupling.", "The remaining notes are on the crystal's structure and ground state.", "r²SCAN can give a metal moments that are too large, or that the real one lacks, and can choose the wrong order."], "structure": {"cell": {"a": 5.174}, "sites": [["Nb", "6f", 0.2485, 0, 0.5], ["V", "1a", 0, 0, 0], ["Pt", "1b", 0.5, 0.5, 0.5]], "relaxed_in": "r²SCAN", "starting_structure": "a calculated one from the Alexandria database"}, "values": {"mean_charges_e": {"Nb": 0.35, "V": 0.07, "Pt": -2.17}, "mean_basin_volumes_Å3": {"Nb": 16.7, "V": 14.4, "Pt": 23.7}}, "ground_state": {"method": "r²SCAN", "program": "our DFT code", "energy_above_hull_meV_per_atom": 20, "magnetic_order": "ferromagnetic"}, "run_times": {"this_property": ["Our DFT code, r²SCAN single point with Bader charges (8 atoms, 864 k-points, spin-polarised): 62 s on 4 vCPUs (AMD EPYC)."]}}